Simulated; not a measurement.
{"formula": "C3H9AlCl2OSi", "space_group": "P2_1/c", "property": "orbital make-up of the electronic states", "method": {"name": "r²SCAN+rVV10, with Löwdin's projections of the states", "program": "our DFT code", "known_error": "In our tests on 61 crystals, our DFT code and VASP agreed within 0.05 eV on a centre and 1 point on a share nine times in ten, but another choice of orbitals often changes a share by 10 to 60% of itself, and typically moves a centre by 0.1 eV, or by 0.3 for an early metal's d and 0.7 for a metal's p."}, "notes": ["Our DFT code projects the states on free atoms' orbitals, made orthogonal by Löwdin's method, and our own script averages over energy, so counts and shares are approximate.", "A shell's centre is the mean energy of the middle 80% of its filled states, over all its element's atoms, and its marks are the means around their 10% and 90% points. Its count includes its share of the bonds, so a formally empty shell has one too.", "Energies are from the valence-band top, and states are counted down to −12 eV. A shell may have gaps between its marks, so its centre is a mean and needn't be a level. Weight in a distant band can pull a mark far out, and the centre too.", "The shares of the highest filled and the lowest empty state are means over any states that are degenerate with them. Those within 0.3 eV can differ, since a flatter band nearby can outweigh that state.", "The remaining notes are on the crystal's structure and ground state.", "In a crystal of molecules, the gap in r²SCAN+rVV10 was typically 35 to 45% narrower than by G₀W₀ in our tests."], "caution": "Some of these results are doubtful; see the notes after them.", "structure": {"cell": {"a": 6.713, "b": 9.236, "c": 14.397, "beta": 105.31}, "sites": [["Al", "4e", 0.0321, 0.0617, 0.4216], ["H", "4e", 0.0404, 0.0274, 0.1494], ["H", "4e", 0.0998, 0.6051, 0.4609], ["H", "4e", 0.1284, 0.6742, 0.3502], ["H", "4e", 0.1895, 0.1178, 0.7672], ["H", "4e", 0.3072, 0.1361, -0.0137], ["H", "4e", 0.3909, 0.2456, 0.7901], ["H", "4e", 0.4216, 0.0791, 0.735], ["H", "4e", 0.4602, 0.0794, 0.0993], ["H", "4e", 0.5069, 0.2497, 0.053], ["Si", "4e", 0.1989, 0.2447, 0.6182], ["C", "4e", 0.0181, 0.6293, 0.3862], ["C", "4e", 0.3113, 0.1644, 0.7387], ["C", "4e", 0.3861, 0.1739, 0.0588], ["O", "4e", 0.0967, 0.0973, 0.5492], ["Cl", "4e", 0.1633, 0.7231, 0.1563], ["Cl", "4e", 0.2848, 0.0032, 0.3689]], "relaxed_in": "r²SCAN+rVV10", "starting_structure": "a measured one from the Crystallography Open Database"}, "values": {"filled_shells": {"Al 3p": {"electrons_per_atom": 0.7, "centre_eV": -2.79, "lower_mark_eV": -5.2, "upper_mark_eV": -1.0}, "H 1s": {"electrons_per_atom": 0.8, "centre_eV": -4.76, "lower_mark_eV": -10.9, "upper_mark_eV": -1.8}, "Si 3p": {"electrons_per_atom": 1.6, "centre_eV": -3.74, "lower_mark_eV": -10.5, "upper_mark_eV": -0.2}, "C 2p": {"electrons_per_atom": 3.7, "centre_eV": -2.37, "lower_mark_eV": -3.8, "upper_mark_eV": -0.2}, "O 2p": {"electrons_per_atom": 5.2, "centre_eV": -3.93, "lower_mark_eV": -6.9, "upper_mark_eV": -1.4}, "Cl 3p": {"electrons_per_atom": 5.5, "centre_eV": -1.29, "lower_mark_eV": -3.1, "upper_mark_eV": -0.5}}, "shares_within_0.3_eV_of_the_valence_band_top_percent": {"C 2p": 55, "Si 3p": 13, "Cl 3p": 12, "O 2p": 9, "H 1s": 7, "the rest": 3}, "shares_within_0.3_eV_of_the_conduction_band_bottom_percent": {"H 1s": 21, "Cl 3p": 7, "Si 3p": 2, "Al 3p": 2, "C 2p": 1, "the rest": 66}, "shares_of_the_highest_filled_state_percent": {"C 2p": 57, "Si 3p": 12, "O 2p": 12, "Cl 3p": 8, "H 1s": 7, "the rest": 3}, "shares_of_the_lowest_empty_state_percent": {"H 1s": 24, "Cl 3p": 6, "Si 3p": 1, "Al 3p": 1, "C 2p": 1, "the rest": 67}}, "ground_state": {"method": "r²SCAN+rVV10", "program": "our DFT code", "energy_above_hull_meV_per_atom": 16, "magnetic_order": "none"}, "notes_on_the_results": {"notes": ["What a shell has below the lowest energy that is counted, as in the 2s bands of N, O and F, is left out, so its count can be short. That limit may run through a band here, so the marks and centres of H 1s and Si 3p may depend on it.", "The rest of the states lies in shells that aren't named, such as most elements' outer s, or in no orbital, as between the atoms. At the conduction-band bottom it is so large that the named shells are a poor description.", "The remaining notes are on the crystal's structure and ground state.", "Its volume ends 6% smaller than in the measured structure from which it began. The calculation leaves out thermal and zero-point expansion."]}, "run_times": {"this_property": ["Our DFT code, r²SCAN+rVV10 single point with density of states (68 atoms, 36 k-points, 216-point k-mesh for the density of states): 1.8 min on 16 vCPUs (AMD EPYC)."]}}